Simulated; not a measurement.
{"formula": "SrSnTa2O7", "space_group": "I-4m2", "property": "effective masses", "method": {"name": "r²SCAN without spin–orbit coupling or phonons, as the bare bands' conductivity masses, averaged over each edge's carriers at 300 K", "program": "The DFT code and BoltzTraP2 26.3.1"}, "notes": ["A carrier's mass is the harmonic mean over directions.", "The distance to the next band is the least at one k-point, among the states within 0.1 eV of the edge.", "Spin–orbit coupling on its heavy atoms can change the masses markedly.", "Values are capped at 50 mₑ. A heavier mass is only rough, and the interpolation's noise can make it far too light.", "Coordinates of k are in the reciprocal axes of the conventional cell."], "caution": "Some of these results are doubtful; see the notes after them.", "values": {"electron_mass_mₑ": 0.46, "electron_masses_by_direction_mₑ": {"in the ab plane": 0.31, "along c": "over 50"}, "electron_density_of_states_mass_mₑ": 1.2, "effective_density_of_conduction_states_at_300_K_per_cm3": 3.2e+19, "conduction_bottom_at": "Γ", "distance_to_the_next_conduction_band_eV": 0.11, "hole_mass_mₑ": 1.1, "hole_masses_by_direction_mₑ": {"in the ab plane": 0.77, "along c": "over 50"}, "hole_density_of_states_mass_mₑ": 2.1, "effective_density_of_valence_states_at_300_K_per_cm3": 7.7e+19, "valence_top_at": "zone-boundary point k = (0.5, 0.5, 0.5)", "distance_to_the_next_valence_band_eV": 1.97}, "structure": {"cell": {"a": 3.952, "c": 20.946}, "sites": [["Sr", "2a", 0, 0, 0], ["Sn", "2c", 0, 0.5, 0.25], ["Ta", "4e", 0, 0, 0.4007], ["O", "2b", 0, 0, 0.5], ["O", "4e", 0, 0, 0.3099], ["O", "4f", 0, 0.5, 0.0915], ["O", "4f", 0, 0.5, 0.5879]], "relaxed_in": "r²SCAN", "starting_structure": "a calculated one from the Alexandria database"}, "ground_state": {"method": "r²SCAN", "program": "dft", "energy_above_hull_meV_per_atom": 126, "magnetic_order": "none"}, "notes_on_the_results": {"notes": ["Electrons, whose edge lies at Γ: 0.31 mₑ in the ab plane and over 55000 along c, with a harmonic mean of 0.46. Their density-of-states mass, with all bands and valleys, is 1.17 mₑ. At the edge's own wavevector, the next band lies 0.12 eV higher. Among the states within 0.1 eV of the edge, that vertical distance falls to about 0.11 eV.", "Holes, whose edge lies at the zone-boundary point k = (0.5, 0.5, 0.5): 0.77 mₑ in the ab plane and 6500 along c, with a harmonic mean of 1.15. Their density-of-states mass, with all bands and valleys, is 2.12 mₑ. At the edge's own wavevector, the next band lies 2.08 eV lower. Among the states within 0.1 eV of the edge, that vertical distance falls to about 1.97 eV.", "The gap of these bands, 0.76 eV, is well under HSE06's with spin–orbit coupling, 1.33, so their edges may be other states than the real ones, or have other shapes.", "The remaining notes are on the crystal's structure and ground state.", "At its size, the gap in r²SCAN is typically 20 to 40% too narrow, by our tests, and can be under half the real one."], "on_the_method": {"known_error": "These bands' gap is far from HSE06's, which our tests don't cover, and a light band's mass can then be off by a factor of two or more."}}, "run_times": {"this_property": ["r²SCAN single point with band energies, 3 runs (11 atoms, 128 k-points): from 9 s (bands at 2 k-points) to 14 s (bands at 45 k-points) on 4 vCPUs (AMD EPYC), summing to 35 s.", "r²SCAN single point with band energies, 4 runs (11 atoms, 128 k-points): from 10 s (bands at 139 k-points) to 22 s (bands at 320 k-points) on 16 vCPUs (AMD EPYC), summing to 64 s.", "BoltzTraP2, band interpolation and Boltzmann transport (11 atoms, 3 bands, 400 irreducible k-points): 12 s on 4 vCPUs (Intel Xeon).", "Together these used 20 vCPU-minutes."]}}